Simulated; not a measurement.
{"formula": "K2Li2TeSe", "space_group": "P4mm", "property": "refractive index and optical absorption", "method": {"name": "r²SCAN+rVV10 by independent particles, moved to HSE06's gap, without excitons, local fields, phonons or spin–orbit coupling", "program": "dft", "known_error": "In our tests on 54 crystals with direct gaps over 1.2 eV, it missed the refractive index measured below the gap by 3% on average, while Abbe numbers were about a quarter too high, and absorption near the edge was often only half the measured."}, "notes": ["If p, d or f levels of Te form a band edge, spin–orbit coupling mixes them, which can shrink the spread between polarisations.", "The onsets share the error of HSE06's gap. In our tests on 150 semiconductors to which it gave 1 to 4 eV, HSE06 missed the measured gap by 0.3 eV on average, and was up to about 1 eV too narrow in ionic ones.", "The remaining notes are on the crystal's structure and ground state.", "The gap in r²SCAN+rVV10 is typically 20 to 30% too narrow, by our tests.", "With spin–orbit coupling a gap in r²SCAN+rVV10 is usually too narrow, so it needn't be nearer the real one than the gap without."], "caution": "Some of these results are doubtful; see the notes after them.", "values": {"refractive_index_at_long_wavelengths": 2.05, "electronic_permittivity": 4.19, "refractive_index_at_589_nm": 2.15, "refractive_index_at_589_nm_by_polarisation": {"across c": 2.14, "along c": 2.16}, "birefringence_at_long_wavelengths": 0.013, "birefringence_at_589_nm": 0.017, "abbe_number": 14, "onset_of_direct_absorption_at_1_per_μm_eV": 3.37, "onset_above_band_gap_eV": 0.05, "onset_of_direct_absorption_at_10_per_μm_eV": 4.19, "direct_absorption_at_589_nm_per_μm": 0, "efficiency_of_an_ideal_solar_cell_0.5_μm_thick_by_direct_absorption_percent": 1.8}, "structure": {"cell": {"a": 4.635, "c": 7.448}, "sites": [["K", "1a", 0, 0, 0], ["K", "1b", 0.5, 0.5, 0.32], ["Li", "2c", 0.5, 0, 0.6828], ["Te", "1a", 0, 0, 0.4715], ["Se", "1b", 0.5, 0.5, 0.866]], "relaxed_in": "r²SCAN+rVV10", "starting_structure": "a calculated one from the Open Quantum Materials Database"}, "ground_state": {"method": "r²SCAN+rVV10", "program": "dft", "energy_above_hull_meV_per_atom": 15, "magnetic_order": "none"}, "notes_on_the_results": {"notes": ["Every transition is moved up by 0.32 eV, which makes the least direct gap 3.32 eV, as in HSE06. That is also its band gap.", "The transition across r²SCAN+rVV10's least direct gap, at Γ, is allowed: its Kane energy 2|p|²/m is 3.97 eV, as a mean over polarisations (6.0 across c and 0.00 along c). That is summed over the 2 transitions within about 0.03 eV of the lowest.", "Some polarisation reaches 1 per μm at 3.35 eV, and at 3.63 eV all of them do, a spread of 0.29 eV. By axis, it is first reached at 3.35 eV across c and 3.63 eV along c.", "Up to 10 eV, the mean ε₂, smoothed by 0.1 eV, has peaks of 9.3 at 5.3 eV and 7.9 at 6.3 eV.", "Spin–orbit coupling, which is left out, narrows the least direct gap by 0.23 eV, and may move the onsets by as much."]}, "run_times": {"this_property": ["HSE06 single point with band energies (6 atoms, 75 k-points, bands at 3 k-points): 7 s on 16 vCPUs (AMD EPYC).", "r²SCAN+rVV10 single point with independent-particle optics (6 atoms, 100 k-points, 50-point k-mesh for the optics, 58 bands, k·p interpolation between the k-points): 23 s on 4 vCPUs (Intel Xeon).", "r²SCAN+rVV10 single point with independent-particle optics (6 atoms, 100 k-points, 1 k-point for the optics, 14 empty bands): 17 s on 4 vCPUs (Intel Xeon).", "Together these used 4.5 vCPU-minutes."]}}